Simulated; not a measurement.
{"formula": "Sr2Mn3Bi2O2", "space_group": "I4/mmm", "property": "Bader charges", "method": {"name": "r²SCAN, with Bader's analysis of the density", "program": "our DFT code", "known_error": "In our tests on over 100 crystals, our DFT code's and VASP's mean charges of an element differed by 0.01 e in the median, and by about 0.3 e at most, in perchlorates, where our DFT code's match a calculation with all the electrons."}, "notes": ["Sites are numbered by element in the order of the structure's list, and are given only where an element's atoms differ by 0.05 e or more.", "A Bader charge is not an oxidation state: in a salt it's usually smaller, and in an alloy it also counts how the atoms share the space.", "Our own script averages the atoms' charges, and gives any maximum of the density on a bond between two like atoms of a non-metal or metalloid to those atoms.", "Electrons between the atoms, as in an electride, count as an atom's unless the density has a maximum there.", "The values leave out spin–orbit coupling.", "The remaining notes are on the crystal's structure and ground state.", "r²SCAN can give a metal moments that are too large, or that the real one lacks, and can choose the wrong order.", "r²SCAN's large moments on Mn made several metals' volumes over 5% too large in our tests."], "caution": "The crystal's structure or ground state is in some doubt; see the notes after the results.", "structure": {"cell": {"a": 4.264, "c": 20.61}, "sites": [["Sr", "4e", 0, 0, 0.4226], ["Mn", "2a", 0, 0, 0], ["Mn", "4d", 0, 0.5, 0.25], ["Bi", "4e", 0, 0, 0.1623], ["O", "4c", 0, 0.5, 0]], "relaxed_in": "r²SCAN", "starting_structure": "a calculated one from the Materials Project"}, "values": {"mean_charges_e": {"Sr": 1.51, "Mn": 0.83, "Bi": -1.29, "O": -1.46}, "charges_of_unlike_sites_e": {"Mn1": 1.33, "Mn2": 0.58}, "mean_basin_volumes_Å3": {"Sr": 18.0, "Mn": 14.8, "Bi": 38.6, "O": 14.8}}, "ground_state": {"method": "r²SCAN", "program": "our DFT code", "energy_above_hull_meV_per_atom": 4, "magnetic_order": "antiferromagnetic"}, "notes_on_the_results": {"notes": ["The remaining notes are on the crystal's structure and ground state.", "In its magnetic order, a distortion strains the crystal by up to 0.3%, which is averaged out in the structure that is given.", "The ground state's bands, in r²SCAN, touch or overlap only slightly, and that functional can close a real gap."]}, "run_times": {"this_property": ["Our DFT code, r²SCAN single point with Bader charges (18 atoms, 252 k-points, spin-polarised): 32 s on 16 vCPUs (AMD EPYC)."]}}